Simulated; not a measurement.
{"formula": "Mg2(SeO3)F2", "space_group": "Pnma", "property": "point defect", "of": {"defect": "interstitial F"}, "method": {"name": "r²SCAN supercell at one k-point, searched from several starting structures in PBEsol, relaxed in VASP, given its energies by single points in our DFT code, corrected for its size, and set against HSE06's band edges", "program": "VASP 6.6.1 for the supercells' structures, with our DFT code for their energies, our DFT code for the band edges and the permittivity, and pydefect 0.10.1 for the correction", "known_error": "This sort of defect wasn't checked systematically, but donors' levels deeper than 0.1 eV were 0.4 eV from measured ones on average, and anion vacancies' 0.6 eV, and localised holes were up to 0.8 eV too deep; formation energies were 0.5 eV off for Schottky and Frenkel pairs, nearly all in halides, and a like calculation of neutral oxygen vacancies was 0.8 eV off. All those tests but the oxygen vacancies' had VASP's energies for the supercells, and not our DFT code's. The cells weren't relaxed again in our DFT code, which would usually change the energies only slightly. A capture's relaxation and emission peak are more sensitive to that."}, "notes": ["Charges from +1 to −1 were calculated, in a supercell of 128 atoms whose images lie 12.4 Å apart. There, at one mean-value k-point, away from Γ, VASP relaxed nine defect structures with PBEsol, and then, with r²SCAN, the best at each charge that the defect held. A relaxation stops, often at its first step in the second functional, once it is predicted to gain under 4 meV more in the first or 8 meV in the second, and that gain is counted. One that runs out of steps may have up to 50 meV left. The size correction (after Kumagai and Oba) uses a static permittivity of 5.6 to 7.3 by axis.", "The remaining notes are on the crystal's structure and ground state.", "The gap in r²SCAN is typically 20 to 30% too narrow, by our tests."], "caution": "Some of these results are doubtful; see the notes after them.", "structure": {"cell": {"a": 7.156, "b": 10.107, "c": 5.193}, "sites": [["Mg", "8d", 0.0938, 0.0629, 0.2469], ["Se", "4c", 0.3193, 0.25, 0.8477], ["O", "4c", 0.163, 0.25, 0.1027], ["O", "8d", 0.0407, 0.621, 0.4273], ["F", "8d", 0.159, 0.5417, 0.9251]], "relaxed_in": "r²SCAN", "starting_structure": "a guess, made by putting other elements into another crystal's structure, and relaxing or resizing it with learned potentials"}, "values": {"host_band_gap_eV": 6.81, "stable_charges": [1, 0, -1], "transition_levels": [{"charges": "+1/0", "above_valence_band_eV": null, "below_conduction_band_eV": null}, {"charges": "0/-1", "above_valence_band_eV": 2.48, "below_conduction_band_eV": 4.33, "kind": "hole localised at the defect"}], "formation_energy_with_fermi_level_at_valence_band_top_eV": {"+1": 0.72, "0": 2.02, "-1": 4.5}, "formation_energy_with_fermi_level_in_mid_gap_eV": 1.09, "growth_for_these_energies": {"favours_the_defect": "most", "chemical_potentials_from_elements_at_0_K_eV": {"F": -2.82}, "in_equilibrium_with": ["O₂ gas at 1000 K and 1 bar", "elemental Se", "solid MgF₂ from the Materials Project"]}, "opposite_growth": {"chemical_potentials_from_elements_at_0_K_eV": {"F": -3.63}, "in_equilibrium_with": ["elemental Se", "solid MgSeO₃ (structure by analogy)", "solid MgO from the Materials Project"], "adds_to_formation_energy_eV": 0.81}, "unpaired_electrons": {"+1": 0, "0": 1, "-1": 0}, "capture_of_a_carrier": {"charge_before": 0, "captures": "electron", "zero_phonon_line_eV": 4.33, "relaxation_energy_eV": 1.9, "mean_phonon_energy_meV": 73, "huang_rhys_factor": 26.2, "classical_barrier_to_nonradiative_capture_eV": 0.78, "emission_peak_if_radiative_eV": 2.43, "emission_width_at_300_K_eV": 0.93}}, "ground_state": {"method": "r²SCAN", "program": "our DFT code", "energy_above_hull_meV_per_atom": 0, "magnetic_order": "none"}, "notes_on_the_results": {"notes": ["Aligned by the mean electrostatic potential, HSE06's valence-band top lies 0.65 eV below r²SCAN's, and its conduction-band bottom 0.42 eV above r²SCAN's, whose gap is 5.74 eV with the supercell's settings. Unless it is said below, a deep level stays put while those edges move, so its depth changes by that edge's shift.", "The formation energies and levels are from single points in our DFT code with r²SCAN, at the same k-point, on the structures that VASP relaxed: the perfect cell's and the defect's at charges of +1, 0 and −1, and also as the trapped hole distorts it. The elements' energies are our DFT code's too, as the chemical potentials are. The structures, the spins, the orbitals that decide which states count and the relaxation that follows a capture are VASP's. So are r²SCAN's own gap and band edges above, and the energy by which the perfect crystal traps a carrier, which therefore compares only roughly with the energies here.", "The level (+1/0) isn't settled, since if the localised hole comes out too deep, it comes out too near the valence band. The crossing (+1/−1) doesn't depend on that, and lies 1.89 eV above the valence-band top. At the level (0/−1) the hole is localised on and around one O (one with 2 Mg and 1 Se neighbours). Its energy is taken from the orbital that it empties, in the distorted cell with that orbital filled, since r²SCAN would spread it out, and moves with the valence-band top from r²SCAN to HSE06.", "At a charge of −1, it has 2 Mg at 2.06 Å, 1 O at 2.34 Å, 1 Se at 2.49 Å and 2 F at 2.50 Å, and one O atom has moved 1.0 Å away from it. At a charge of +1, it has 1 Se at 1.66 Å. At a charge of 0 the defect has the localised hole. 46% of its orbital is on one O, with 44% on one F nearby. The O's bond to Se, of 1.70 Å, lengthens by 0.06 Å, and its 2 bonds to Mg, of 2.21 Å, lengthen by 0.04 Å. At one F, the angle between its two bonds opens from 110° to 120°.", "From its element at 0 K, whatever else that would form, it costs 2.82 eV less.", "At a charge of 0 the defect can capture an electron from the conduction-band bottom, which frees 4.33 eV. The atoms then move, by 2.6 amu^½ Å in mass-weighted distance, and give 1.90 eV to phonons, so the emission peaks at 2.43 eV. Of that relaxation, 0.40 eV is the correction for the cell's size, mostly for the ions' polarisation beyond it. The motion and its forces are only those within the cell. By the forces that set off that motion, the phonons' mean energy is 73 meV, and so the Huang–Rhys factor is 26. That makes the band 0.88 eV wide at half its height in the cold, and 0.93 eV at 300 K. The two states' parabolas cross 0.78 eV up, which is the classical barrier to capture without light. Any error in HSE06's gap passes into these energies. Stiff modes rule the phonons' mean energy, so the Huang–Rhys factor is a lower bound. The electron is taken from its band's edge, though by this method it first traps itself in this crystal, by 1.47 eV, which would lower the zero-phonon line by as much. In our tests in GaN, this method's emission peaks were 0.15 to 0.9 eV too low.", "By this method a hole also traps itself in the perfect crystal, by 0.90 eV, so no more than the rest of its depth binds it to the defect.", "These numbers aren't settled, and are only for information. Counted from the valence-band top, the runs put the level (+1/0) at 1.31 eV.", "F₂ and O₂ are taken as no richer than at 1000 K and 1 bar, and all else is at 0 K. With the Fermi level less than 2.31 eV below the conduction-band bottom its energy is below zero, so it would form until it had pushed the Fermi level back.", "The charge 0 may not be stable, since its hole moves with a band edge that may lie far beyond HSE06's. Only its likeliest places were calculated, so a lower one may have been missed. Only the nearest neighbours are listed, so longer bonds may be left out. HSE06 often makes so wide a gap too narrow, by a few tenths of an eV or, in the widest, by over 2 eV, so levels may lie further from one edge or both than is given, and one just inside the true gap may be missed. The edges' error also passes into the formation energies of charged states, and of those with a shallow or localised carrier."]}, "run_times": {"this_property": ["Our DFT code, r²SCAN single point (32 atoms, 36 k-points): 8 s on 4 vCPUs (AMD EPYC).", "Our DFT code, HSE06 single point with band energies (32 atoms, 18 k-points, bands at 4 k-points): 2.4 min on 16 vCPUs (Intel Xeon).", "Our DFT code, r²SCAN single point with band energies (32 atoms, 64 k-points, bands at 4 k-points): 14 s on 16 vCPUs (Intel Xeon).", "Our DFT code, r²SCAN DFPT Γ-point phonons, permittivity and Born charges with their ground state (32 atoms, 36 k-points, further k-points of its own for the field's response): 78 s on 16 vCPUs (AMD EPYC).", "pydefect, finite-size charge corrections, 20 runs: 2 to 5 s each on 4 vCPUs, summing to 62 s.", "Our DFT code, r²SCAN single point, 5 runs (1 k-point): from 41 s (129 atoms, charged cell) to 2.5 min (128 atoms) on 4 vCPUs (Intel Xeon), summing to 7.0 min.", "Our DFT code, r²SCAN single point with band energies (32 atoms, 64 k-points, bands at 14 k-points): 27 s on 4 vCPUs (Intel Xeon).", "Its runs, timed or not, include those on the perfect crystal, and any on an element, but not those behind its hull of competing phases."]}}